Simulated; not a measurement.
{"material": "amorphous Ti₀.₇Ta₀.₃O₁.₅₆N₀.₃₉ on 4H-SiC", "family": "amorphous insulators on GaN and silicon carbide", "design": {"channel": "4H-SiC", "host": "Ti", "guest": "Ta", "share": 0.3, "nitrogen": 0.2}, "what": "one periodic stack of amorphous Ti₀.₇Ta₀.₃O₁.₅₆N₀.₃₉ and 4H-SiC(0001), with two interfaces", "formula": "Ta10Ti23C120H24N14O62Si120", "method": "Quenched from the melt with the learned potential PET-MAD, and partly relaxed in r²SCAN with the channel's inner planes held. The barriers use this stack's line-up, HSE06 edges for the channel, and dielectric-dependent PBE0 edges for the vibrating glass. The channel is two mirrored halves, whose backs are capped with hydrogen and face each other across a gap.", "check_against_measurements": {"summary": "Barriers for holes were compared with 18 photoemission values from three groups, mostly of simple oxides on GaN. A change of insulator within one group's values was 0.63 eV off, against 1.03 eV for predicting no change, but among the metal oxides alone it was hardly better than predicting no change. Barriers for electrons failed the same check (1.6 eV off, no better than no change), and oxynitrides, the interface's own dipole and the other properties are unchecked.", "properties": {"barrier for holes": {"bar": "missed, with an error in a change of 0.63 eV, where 0.5 was allowed and predicting no change gives 1.03", "least_change_taken_as_resolved": "0.65 eV"}}, "failed": {"barrier for electrons": "an error in a change of 1.63 eV, against a bar of 0.50 and 1.60 for predicting no change"}}, "known_limit": "Against 12 measured cases on GaN and SiC, ten of this method's conduction edges were within about 0.8 eV, as often high as low. MgO's was about 3 eV too low, and that of an oxide of Al and Ti 1.5 eV too high. So a change in the barrier for electrons between insulators was no better than predicting none.", "caveats": ["By our own rule, a cell is partly crystallised if its cations' strongest Bragg peak is over half a perfect crystal's. Glassy ones have 0.15 to 0.4 of it, and some lie between.", "The hybrid's gaps of these glasses can miss those of real films by about 2 eV either way. Silica's is 9.9 eV against a measured 8.9 (Afanas'ev and Stesmans, 2000), and MgO's barriers on GaN are 2.3 eV for holes and 0.1 for electrons, against a measured 1.2 and 2.8 (Supardan and colleagues, 2019)."], "quench_ps": 13.8, "partly_crystallised": false, "strongest_bragg_peak_of_the_cations": 0.251, "barriers_ev": {"electrons": -0.406, "holes": 1.026}, "r2scan_gap_at_one_k_point_ev": 1.736, "largest_force_left_ev_angstrom": 0.037, "structure_from_learned_potential": {"lattice_angstrom": [[9.228, 5.328, 0.0], [-9.228, 5.328, 0.0], [0.0, 0.0, 44.962]], "sites_fractional": [["Si", 0.0027, 0.5076, 0.6115], ["Si", 0.1721, 0.8357, 0.6093], ["Si", 0.0034, 0.0035, 0.609], ["Si", 0.1675, 0.3328, 0.6105], ["Si", 0.3328, 0.668, 0.61], ["Si", 0.3323, 0.1686, 0.6093], ["Si", 0.5028, 0.5026, 0.6088], ["Si", 0.6711, 0.8365, 0.6094], ["Si", 0.5046, 0.007, 0.6089], ["Si", 0.6717, 0.338, 0.61], ["Si", 0.8364, 0.6697, 0.6096], ["Si", 0.8331, 0.1697, 0.6098], ["C", 0.1685, 0.6687, 0.5953], ["C", 0.3361, 0.003, 0.5951], ["C", 0.1673, 0.1688, 0.5949], ["C", 0.3339, 0.5014, 0.5962], ["C", 0.5021, 0.8359, 0.5969], ["C", 0.5022, 0.3346, 0.5961], ["C", 0.6693, 0.6695, 0.5951], ["C", 0.8362, 0.004, 0.5954], ["C", 0.6692, 0.1712, 0.5949], ["C", 0.836, 0.5035, 0.5956], ["C", 0.0044, 0.8365, 0.5958], ["C", 0.002, 0.3379, 0.5973], ["Si", 0.1666, 0.6667, 0.5536], ["Si", 0.3336, 0.0004, 0.5535], ["Si", 0.1665, 0.1669, 0.5533], ["Si", 0.3329, 0.5001, 0.5539], ["Si", 0.5001, 0.8336, 0.554], ["Si", 0.5006, 0.3333, 0.5538], ["Si", 0.6672, 0.6671, 0.5535], ["Si", 0.8339, 0.0008, 0.5536], ["Si", 0.667, 0.1677, 0.5534], ["Si", 0.8339, 0.5005, 0.5538], ["Si", 0.0009, 0.8337, 0.5537], ["Si", 0.0003, 0.3344, 0.5544], ["C", 0.1667, 0.5, 0.5396], ["C", 0.3333, 0.8333, 0.5396], ["C", 0.1667, 1.0, 0.5396], ["C", 0.3333, 0.3333, 0.5396], ["C", 0.5, 0.6667, 0.5396], ["C", 0.5, 0.1667, 0.5396], ["C", 0.6667, 0.5, 0.5396], ["C", 0.8333, 0.8333, 0.5396], ["C", 0.6667, 1.0, 0.5396], ["C", 0.8333, 0.3333, 0.5396], ["C", 0.0, 0.6667, 0.5396], ["C", 0.0, 0.1667, 0.5396], ["Si", 0.1667, 0.5, 0.4975], ["Si", 0.3333, 0.8333, 0.4975], ["Si", 0.1667, 1.0, 0.4975], ["Si", 0.3333, 0.3333, 0.4975], ["Si", 0.5, 0.6667, 0.4975], ["Si", 0.5, 0.1667, 0.4975], ["Si", 0.6667, 0.5, 0.4975], ["Si", 0.8333, 0.8333, 0.4975], ["Si", 0.6667, 1.0, 0.4975], ["Si", 0.8333, 0.3333, 0.4975], ["Si", 0.0, 0.6667, 0.4975], ["Si", 0.0, 0.1667, 0.4975], ["C", 0.1667, 0.6667, 0.4835], ["C", 0.3333, 0.0, 0.4835], ["C", 0.1667, 0.1667, 0.4835], ["C", 0.3333, 0.5, 0.4835], ["C", 0.5, 0.8333, 0.4835], ["C", 0.5, 0.3333, 0.4835], ["C", 0.6667, 0.6667, 0.4835], ["C", 0.8333, 0.0, 0.4835], ["C", 0.6667, 0.1667, 0.4835], ["C", 0.8333, 0.5, 0.4835], ["C", 0.0, 0.8333, 0.4835], ["C", 0.0, 0.3333, 0.4835], ["Si", 0.1667, 0.6667, 0.4415], ["Si", 0.3333, 0.0, 0.4415], ["Si", 0.1667, 0.1667, 0.4415], ["Si", 0.3333, 0.5, 0.4415], ["Si", 0.5, 0.8333, 0.4415], ["Si", 0.5, 0.3333, 0.4415], ["Si", 0.6667, 0.6667, 0.4415], ["Si", 0.8333, 0.0, 0.4415], ["Si", 0.6667, 0.1667, 0.4415], ["Si", 0.8333, 0.5, 0.4415], ["Si", 0.0, 0.8333, 0.4415], ["Si", 0.0, 0.3333, 0.4415], ["C", 1.0, 0.5, 0.4276], ["C", 0.1667, 0.8333, 0.4276], ["C", 0.0, 0.0, 0.4276], ["C", 0.1667, 0.3333, 0.4276], ["C", 0.3333, 0.6667, 0.4276], ["C", 0.3333, 0.1667, 0.4276], ["C", 0.5, 0.5, 0.4276], ["C", 0.6667, 0.8333, 0.4276], ["C", 0.5, 1.0, 0.4276], ["C", 0.6667, 0.3333, 0.4276], ["C", 0.8333, 0.6667, 0.4276], ["C", 0.8333, 0.1667, 0.4276], ["Si", 1.0, 0.5, 0.3855], ["Si", 0.1667, 0.8333, 0.3855], ["Si", 0.0, 0.0, 0.3855], ["Si", 0.1667, 0.3333, 0.3855], ["Si", 0.3333, 0.6667, 0.3855], ["Si", 0.3333, 0.1667, 0.3855], ["Si", 0.5, 0.5, 0.3855], ["Si", 0.6667, 0.8333, 0.3855], ["Si", 0.5, 1.0, 0.3855], ["Si", 0.6667, 0.3333, 0.3855], ["Si", 0.8333, 0.6667, 0.3855], ["Si", 0.8333, 0.1667, 0.3855], ["C", 0.1667, 0.6667, 0.3715], ["C", 0.3333, 0.0, 0.3715], ["C", 0.1667, 0.1667, 0.3715], ["C", 0.3333, 0.5, 0.3715], ["C", 0.5, 0.8333, 0.3715], ["C", 0.5, 0.3333, 0.3715], ["C", 0.6667, 0.6667, 0.3715], ["C", 0.8333, 0.0, 0.3715], ["C", 0.6667, 0.1667, 0.3715], ["C", 0.8333, 0.5, 0.3715], ["C", 0.0, 0.8333, 0.3715], ["C", 0.0, 0.3333, 0.3715], ["H", 0.1667, 0.6667, 0.3477], ["H", 0.3333, 0.0, 0.3477], ["H", 0.1667, 0.1667, 0.3477], ["H", 0.3333, 0.5, 0.3477], ["H", 0.5, 0.8333, 0.3477], ["H", 0.5, 0.3333, 0.3477], ["H", 0.6667, 0.6667, 0.3477], ["H", 0.8333, 0.0, 0.3477], ["H", 0.6667, 0.1667, 0.3477], ["H", 0.8333, 0.5, 0.3477], ["H", 0.0, 0.8333, 0.3477], ["H", 0.0, 0.3333, 0.3477], ["Si", 0.0005, 0.5037, 0.0001], ["Si", 0.1664, 0.8354, 0.0006], ["Si", 0.993, 0.9993, 0.9993], ["Si", 0.1676, 0.3367, 0.001], ["Si", 0.3367, 0.6669, 0.0012], ["Si", 0.3315, 0.1687, 0.0004], ["Si", 0.5008, 0.5048, 0.001], ["Si", 0.665, 0.8387, 0.0004], ["Si", 0.4994, 0.0027, 0.9986], ["Si", 0.6672, 0.336, 0.9998], ["Si", 0.8342, 0.6696, 0.0007], ["Si", 0.8388, 0.1704, 0.9988], ["C", 0.1686, 0.6688, 0.0138], ["C", 0.3334, 0.0026, 0.0133], ["C", 0.1637, 0.1665, 0.0131], ["C", 0.3342, 0.5, 0.0152], ["C", 0.499, 0.8373, 0.0143], ["C", 0.5002, 0.3361, 0.0139], ["C", 0.6674, 0.6707, 0.0136], ["C", 0.8314, 0.0033, 0.0144], ["C", 0.6689, 0.169, 0.0123], ["C", 0.8328, 0.5017, 0.014], ["C", 0.9999, 0.8361, 0.0142], ["C", 0.0006, 0.3369, 0.0141], ["Si", 0.167, 0.6669, 0.056], ["Si", 0.3334, 0.0003, 0.0558], ["Si", 0.1659, 0.1663, 0.0557], ["Si", 0.3335, 0.4997, 0.0566], ["Si", 0.4999, 0.8346, 0.0561], ["Si", 0.5001, 0.3339, 0.0561], ["Si", 0.6669, 0.6674, 0.056], ["Si", 0.8329, 0.0009, 0.056], ["Si", 0.6673, 0.1668, 0.0553], ["Si", 0.8332, 0.5, 0.0561], ["Si", 0.9999, 0.834, 0.0561], ["Si", 0.9997, 0.3337, 0.056], ["C", 0.1667, 0.5, 0.0699], ["C", 0.3333, 0.8333, 0.0699], ["C", 0.1667, 1.0, 0.0699], ["C", 0.3333, 0.3333, 0.0699], ["C", 0.5, 0.6667, 0.0699], ["C", 0.5, 0.1667, 0.0699], ["C", 0.6667, 0.5, 0.0699], ["C", 0.8333, 0.8333, 0.0699], ["C", 0.6667, 1.0, 0.0699], ["C", 0.8333, 0.3333, 0.0699], ["C", 0.0, 0.6667, 0.0699], ["C", 0.0, 0.1667, 0.0699], ["Si", 0.1667, 0.5, 0.112], ["Si", 0.3333, 0.8333, 0.112], ["Si", 0.1667, 1.0, 0.112], ["Si", 0.3333, 0.3333, 0.112], ["Si", 0.5, 0.6667, 0.112], ["Si", 0.5, 0.1667, 0.112], ["Si", 0.6667, 0.5, 0.112], ["Si", 0.8333, 0.8333, 0.112], ["Si", 0.6667, 1.0, 0.112], ["Si", 0.8333, 0.3333, 0.112], ["Si", 0.0, 0.6667, 0.112], ["Si", 0.0, 0.1667, 0.112], ["C", 0.1667, 0.6667, 0.126], ["C", 0.3333, 0.0, 0.126], ["C", 0.1667, 0.1667, 0.126], ["C", 0.3333, 0.5, 0.126], ["C", 0.5, 0.8333, 0.126], ["C", 0.5, 0.3333, 0.126], ["C", 0.6667, 0.6667, 0.126], ["C", 0.8333, 0.0, 0.126], ["C", 0.6667, 0.1667, 0.126], ["C", 0.8333, 0.5, 0.126], ["C", 0.0, 0.8333, 0.126], ["C", 0.0, 0.3333, 0.126], ["Si", 0.1667, 0.6667, 0.168], ["Si", 0.3333, 0.0, 0.168], ["Si", 0.1667, 0.1667, 0.168], ["Si", 0.3333, 0.5, 0.168], ["Si", 0.5, 0.8333, 0.168], ["Si", 0.5, 0.3333, 0.168], ["Si", 0.6667, 0.6667, 0.168], ["Si", 0.8333, 0.0, 0.168], ["Si", 0.6667, 0.1667, 0.168], ["Si", 0.8333, 0.5, 0.168], ["Si", 0.0, 0.8333, 0.168], ["Si", 0.0, 0.3333, 0.168], ["C", 1.0, 0.5, 0.1819], ["C", 0.1667, 0.8333, 0.1819], ["C", 0.0, 0.0, 0.1819], ["C", 0.1667, 0.3333, 0.1819], ["C", 0.3333, 0.6667, 0.1819], ["C", 0.3333, 0.1667, 0.1819], ["C", 0.5, 0.5, 0.1819], ["C", 0.6667, 0.8333, 0.1819], ["C", 0.5, 1.0, 0.1819], ["C", 0.6667, 0.3333, 0.1819], ["C", 0.8333, 0.6667, 0.1819], ["C", 0.8333, 0.1667, 0.1819], ["Si", 1.0, 0.5, 0.224], ["Si", 0.1667, 0.8333, 0.224], ["Si", 0.0, 0.0, 0.224], ["Si", 0.1667, 0.3333, 0.224], ["Si", 0.3333, 0.6667, 0.224], ["Si", 0.3333, 0.1667, 0.224], ["Si", 0.5, 0.5, 0.224], ["Si", 0.6667, 0.8333, 0.224], ["Si", 0.5, 1.0, 0.224], ["Si", 0.6667, 0.3333, 0.224], ["Si", 0.8333, 0.6667, 0.224], ["Si", 0.8333, 0.1667, 0.224], ["C", 0.1667, 0.6667, 0.238], ["C", 0.3333, 0.0, 0.238], ["C", 0.1667, 0.1667, 0.238], ["C", 0.3333, 0.5, 0.238], ["C", 0.5, 0.8333, 0.238], ["C", 0.5, 0.3333, 0.238], ["C", 0.6667, 0.6667, 0.238], ["C", 0.8333, 0.0, 0.238], ["C", 0.6667, 0.1667, 0.238], ["C", 0.8333, 0.5, 0.238], ["C", 0.0, 0.8333, 0.238], ["C", 0.0, 0.3333, 0.238], ["H", 0.1667, 0.6667, 0.2618], ["H", 0.3333, 0.0, 0.2618], ["H", 0.1667, 0.1667, 0.2618], ["H", 0.3333, 0.5, 0.2618], ["H", 0.5, 0.8333, 0.2618], ["H", 0.5, 0.3333, 0.2618], ["H", 0.6667, 0.6667, 0.2618], ["H", 0.8333, 0.0, 0.2618], ["H", 0.6667, 0.1667, 0.2618], ["H", 0.8333, 0.5, 0.2618], ["H", 0.0, 0.8333, 0.2618], ["H", 0.0, 0.3333, 0.2618], ["O", 0.9431, 0.9925, 0.7606], ["N", 0.4415, 0.5781, 0.8927], ["Ta", 0.9294, 0.561, 0.7739], ["Ti", 0.3367, 0.0182, 0.6669], ["O", 0.5196, 0.0418, 0.7521], ["Ti", 0.9864, 0.8898, 0.884], ["O", 0.1659, 0.349, 0.9645], ["O", 0.7073, 0.0443, 0.9165], ["O", 0.1161, 0.6885, 0.7956], ["O", 0.7282, 0.7403, 0.7957], ["O", 0.0459, 0.4805, 0.7559], ["Ti", 0.0378, 0.8376, 0.722], ["O", 0.9206, 0.6985, 0.75], ["O", 0.8116, 0.1659, 0.6457], ["O", 0.1606, 0.5071, 0.7002], ["O", 0.8668, 0.1807, 0.9618], ["O", 0.1669, 0.3116, 0.6466], ["N", 0.3119, 0.1545, 0.6471], ["O", 0.654, 0.34, 0.963], ["Ti", 0.6546, 0.5457, 0.8079], ["O", 0.169, 0.0076, 0.8676], ["N", 0.4062, 0.7786, 0.9163], ["O", 0.463, 0.2655, 0.8529], ["O", 0.5785, 0.5595, 0.8476], ["O", 0.0196, 0.8895, 0.8098], ["Ta", 0.1805, 0.6605, 0.6753], ["O", 0.119, 0.4596, 0.9099], ["Ti", 0.5099, 0.8163, 0.7144], ["Ti", 0.2851, 0.6156, 0.8932], ["Ti", 0.0298, 0.3675, 0.944], ["O", 0.4143, 0.7057, 0.7459], ["O", 0.2278, 0.3512, 0.7507], ["N", 0.8392, 0.6776, 0.6479], ["Ta", 0.5985, 0.2251, 0.774], ["O", 0.9636, 0.9891, 0.9638], ["O", 0.4326, 0.2238, 0.7483], ["O", 0.824, 0.8094, 0.8597], ["Ti", 0.5151, 0.5078, 0.6844], ["Ti", 0.8764, 0.9383, 0.7972], ["O", 0.4813, 0.3513, 0.908], ["O", 0.3432, 0.3439, 0.6952], ["O", 0.1522, 0.8242, 0.964], ["Ti", 0.558, 0.7415, 0.7733], ["O", 0.8924, 0.2007, 0.7439], ["Ta", 0.686, 0.1734, 0.6762], ["Ta", 0.6286, 0.7419, 0.8712], ["O", 0.957, 0.105, 0.8236], ["N", 0.4328, 0.7543, 0.8038], ["Ti", 0.4961, 0.3394, 0.9469], ["O", 0.5377, 0.3432, 0.7961], ["Ti", 0.4319, 0.4059, 0.873], ["Ti", 0.0007, 0.6841, 0.9438], ["O", 0.0384, 0.1815, 0.7034], ["O", 0.3156, 0.6641, 0.6465], ["Ti", 0.8169, 0.9752, 0.9367], ["Ti", 0.1926, 0.2038, 0.6754], ["Ta", 0.2029, 0.9744, 0.7941], ["O", 0.6335, 0.1491, 0.8084], ["Ti", 0.8396, 0.5197, 0.6738], ["N", 0.176, 0.4352, 0.811], ["Ta", 0.2375, 0.634, 0.8157], ["O", 0.5914, 0.8815, 0.8551], ["O", 0.9022, 0.8837, 0.7046], ["N", 0.2449, 0.1826, 0.7985], ["O", 0.198, 0.8406, 0.6461], ["O", 0.6838, 0.5192, 0.6951], ["O", 0.5038, 0.537, 0.7756], ["N", 0.6559, 0.8392, 0.9623], ["N", 0.0006, 0.5097, 0.9612], ["O", 0.5012, 0.1392, 0.6939], ["O", 0.6958, 0.948, 0.7957], ["Ta", 0.3613, 0.0687, 0.8581], ["O", 0.3417, 0.1852, 0.9637], ["O", 0.6913, 0.3454, 0.6466], ["O", 0.6914, 0.7833, 0.9111], ["O", 0.5216, 0.6779, 0.6936], ["O", 0.5106, 0.0292, 0.6454], ["O", 0.7665, 0.3719, 0.7585], ["O", 0.494, 0.0092, 0.9623], ["O", 0.0227, 0.6893, 0.6969], ["O", 0.9558, 0.0059, 0.9065], ["O", 0.6939, 0.0256, 0.6992], ["O", 0.4504, 0.0418, 0.8912], ["O", 0.997, 0.7494, 0.9064], ["Ti", 0.3666, 0.0073, 0.7269], ["Ti", 0.5056, 0.6919, 0.9385], ["N", 0.0094, 0.5367, 0.6495], ["O", 0.6916, 0.8421, 0.6456], ["O", 0.2087, 0.0138, 0.6982], ["O", 0.8479, 0.6691, 0.9641], ["Ti", 0.8421, 0.8379, 0.6644], ["Ta", 0.148, 0.2562, 0.8243], ["Ta", 0.0804, 0.36, 0.7309], ["O", 0.8166, 0.3464, 0.6946], ["O", 0.5056, 0.5032, 0.6448], ["O", 0.5041, 0.507, 0.9631], ["N", 0.3515, 0.9715, 0.8213], ["N", 0.1967, 0.9252, 0.7528], ["Ti", 0.3769, 0.333, 0.7693], ["O", 0.9977, 0.9977, 0.646], ["O", 0.24, 0.6643, 0.8573], ["O", 0.2412, 0.3123, 0.8623], ["Ti", 0.5581, 0.9485, 0.8181], ["Ti", 0.5189, 0.9786, 0.9228], ["Ti", 0.8562, 0.0339, 0.7271], ["N", 0.343, 0.8485, 0.7012], ["N", 0.8187, 0.5411, 0.808], ["O", 0.3597, 0.6529, 0.966], ["O", 0.6759, 0.8663, 0.7409]]}, "structure_after_r2scan": {"lattice_angstrom": [[9.228, 5.328, 0.0], [-9.228, 5.328, 0.0], [0.0, 0.0, 44.962]], "sites_fractional": [["Si", 0.0012, 0.5034, 0.611], ["Si", 0.1712, 0.8318, 0.6093], ["Si", 0.0017, 0.9996, 0.6089], ["Si", 0.1662, 0.3293, 0.61], ["Si", 0.3315, 0.664, 0.6097], ["Si", 0.3309, 0.1649, 0.6092], ["Si", 0.5015, 0.499, 0.6086], ["Si", 0.6701, 0.833, 0.6092], ["Si", 0.5033, 0.0034, 0.6088], ["Si", 0.6703, 0.3341, 0.6096], ["Si", 0.8344, 0.6658, 0.6094], ["Si", 0.8315, 0.1652, 0.6095], ["C", 0.1677, 0.6657, 0.5951], ["C", 0.335, 0.9998, 0.5952], ["C", 0.1661, 0.1655, 0.5948], ["C", 0.333, 0.4982, 0.5961], ["C", 0.5009, 0.8328, 0.597], ["C", 0.5011, 0.3314, 0.596], ["C", 0.6675, 0.6661, 0.595], ["C", 0.8352, 0.0007, 0.5953], ["C", 0.6681, 0.1678, 0.5948], ["C", 0.8345, 0.5001, 0.5955], ["C", 0.0034, 0.8331, 0.5959], ["C", 0.0005, 0.3339, 0.5972], ["Si", 0.1664, 0.6662, 0.5535], ["Si", 0.3334, 0.9999, 0.5534], ["Si", 0.1663, 0.1663, 0.5533], ["Si", 0.3328, 0.4995, 0.5538], ["Si", 0.5, 0.833, 0.554], ["Si", 0.5003, 0.3326, 0.5537], ["Si", 0.6669, 0.6665, 0.5534], ["Si", 0.8338, 0.0003, 0.5535], ["Si", 0.6668, 0.1671, 0.5533], ["Si", 0.8336, 0.5, 0.5537], ["Si", 0.0008, 0.8331, 0.5537], ["Si", 0.0, 0.3336, 0.5543], ["C", 0.1667, 0.5, 0.5396], ["C", 0.3333, 0.8333, 0.5396], ["C", 0.1667, 1.0, 0.5396], ["C", 0.3333, 0.3333, 0.5396], ["C", 0.5, 0.6667, 0.5396], ["C", 0.5, 0.1667, 0.5396], ["C", 0.6667, 0.5, 0.5396], ["C", 0.8333, 0.8333, 0.5396], ["C", 0.6667, 1.0, 0.5396], ["C", 0.8333, 0.3333, 0.5396], ["C", 0.0, 0.6667, 0.5396], ["C", 0.0, 0.1667, 0.5396], ["Si", 0.1667, 0.5, 0.4975], ["Si", 0.3333, 0.8333, 0.4975], ["Si", 0.1667, 1.0, 0.4975], ["Si", 0.3333, 0.3333, 0.4975], ["Si", 0.5, 0.6667, 0.4975], ["Si", 0.5, 0.1667, 0.4975], ["Si", 0.6667, 0.5, 0.4975], ["Si", 0.8333, 0.8333, 0.4975], ["Si", 0.6667, 1.0, 0.4975], ["Si", 0.8333, 0.3333, 0.4975], ["Si", 0.0, 0.6667, 0.4975], ["Si", 0.0, 0.1667, 0.4975], ["C", 0.1667, 0.6667, 0.4835], ["C", 0.3333, 0.0, 0.4835], ["C", 0.1667, 0.1667, 0.4835], ["C", 0.3333, 0.5, 0.4835], ["C", 0.5, 0.8333, 0.4835], ["C", 0.5, 0.3333, 0.4835], ["C", 0.6667, 0.6667, 0.4835], ["C", 0.8333, 0.0, 0.4835], ["C", 0.6667, 0.1667, 0.4835], ["C", 0.8333, 0.5, 0.4835], ["C", 0.0, 0.8333, 0.4835], ["C", 0.0, 0.3333, 0.4835], ["Si", 0.1667, 0.6667, 0.4415], ["Si", 0.3333, 0.0, 0.4415], ["Si", 0.1667, 0.1667, 0.4415], ["Si", 0.3333, 0.5, 0.4415], ["Si", 0.5, 0.8333, 0.4415], ["Si", 0.5, 0.3333, 0.4415], ["Si", 0.6667, 0.6667, 0.4415], ["Si", 0.8333, 0.0, 0.4415], ["Si", 0.6667, 0.1667, 0.4415], ["Si", 0.8333, 0.5, 0.4415], ["Si", 0.0, 0.8333, 0.4415], ["Si", 0.0, 0.3333, 0.4415], ["C", 1.0, 0.5, 0.4276], ["C", 0.1667, 0.8333, 0.4276], ["C", 0.0, 0.0, 0.4276], ["C", 0.1667, 0.3333, 0.4276], ["C", 0.3333, 0.6667, 0.4276], ["C", 0.3333, 0.1667, 0.4276], ["C", 0.5, 0.5, 0.4276], ["C", 0.6667, 0.8333, 0.4276], ["C", 0.5, 1.0, 0.4276], ["C", 0.6667, 0.3333, 0.4276], ["C", 0.8333, 0.6667, 0.4276], ["C", 0.8333, 0.1667, 0.4276], ["Si", 1.0, 0.5, 0.3855], ["Si", 0.1667, 0.8333, 0.3855], ["Si", 0.0, 0.0, 0.3855], ["Si", 0.1667, 0.3333, 0.3855], ["Si", 0.3333, 0.6667, 0.3855], ["Si", 0.3333, 0.1667, 0.3855], ["Si", 0.5, 0.5, 0.3855], ["Si", 0.6667, 0.8333, 0.3855], ["Si", 0.5, 1.0, 0.3855], ["Si", 0.6667, 0.3333, 0.3855], ["Si", 0.8333, 0.6667, 0.3855], ["Si", 0.8333, 0.1667, 0.3855], ["C", 0.1667, 0.6667, 0.3715], ["C", 0.3333, 0.0, 0.3715], ["C", 0.1667, 0.1667, 0.3715], ["C", 0.3333, 0.5, 0.3715], ["C", 0.5, 0.8333, 0.3715], ["C", 0.5, 0.3333, 0.3715], ["C", 0.6667, 0.6667, 0.3715], ["C", 0.8333, 0.0, 0.3715], ["C", 0.6667, 0.1667, 0.3715], ["C", 0.8333, 0.5, 0.3715], ["C", 0.0, 0.8333, 0.3715], ["C", 0.0, 0.3333, 0.3715], ["H", 0.1667, 0.6667, 0.3477], ["H", 0.3333, 0.0, 0.3477], ["H", 0.1667, 0.1667, 0.3477], ["H", 0.3333, 0.5, 0.3477], ["H", 0.5, 0.8333, 0.3477], ["H", 0.5, 0.3333, 0.3477], ["H", 0.6667, 0.6667, 0.3477], ["H", 0.8333, 0.0, 0.3477], ["H", 0.6667, 0.1667, 0.3477], ["H", 0.8333, 0.5, 0.3477], ["H", 0.0, 0.8333, 0.3477], ["H", 0.0, 0.3333, 0.3477], ["Si", 0.9991, 0.5016, 0.0004], ["Si", 0.1647, 0.833, 0.0004], ["Si", 0.9917, 0.9973, 0.9992], ["Si", 0.1667, 0.335, 0.0009], ["Si", 0.335, 0.6652, 0.0013], ["Si", 0.3294, 0.1658, 0.0003], ["Si", 0.4989, 0.5023, 0.0011], ["Si", 0.6632, 0.8354, 0.0004], ["Si", 0.4978, 1.0, 0.9983], ["Si", 0.6661, 0.3339, 0.9998], ["Si", 0.8331, 0.6674, 0.0007], ["Si", 0.8367, 0.1679, 0.9987], ["C", 0.1674, 0.6673, 0.0139], ["C", 0.3321, 0.0004, 0.0131], ["C", 0.1624, 0.1647, 0.0131], ["C", 0.333, 0.4984, 0.0152], ["C", 0.4978, 0.8355, 0.0143], ["C", 0.4987, 0.3339, 0.0139], ["C", 0.6662, 0.6681, 0.0137], ["C", 0.83, 0.001, 0.0143], ["C", 0.6673, 0.1669, 0.0121], ["C", 0.8315, 0.4998, 0.0141], ["C", 0.9989, 0.8345, 0.0141], ["C", 0.9994, 0.3347, 0.0141], ["Si", 0.1669, 0.6667, 0.0559], ["Si", 0.3331, 0.9997, 0.0556], ["Si", 0.1655, 0.1659, 0.0557], ["Si", 0.3332, 0.4994, 0.0566], ["Si", 0.4998, 0.8343, 0.056], ["Si", 0.4998, 0.3335, 0.056], ["Si", 0.6667, 0.667, 0.056], ["Si", 0.8325, 0.0003, 0.0559], ["Si", 0.667, 0.1663, 0.0552], ["Si", 0.8329, 0.4996, 0.056], ["Si", 0.9998, 0.8338, 0.0559], ["Si", 0.9995, 0.3334, 0.056], ["C", 0.1667, 0.5, 0.0699], ["C", 0.3333, 0.8333, 0.0699], ["C", 0.1667, 1.0, 0.0699], ["C", 0.3333, 0.3333, 0.0699], ["C", 0.5, 0.6667, 0.0699], ["C", 0.5, 0.1667, 0.0699], ["C", 0.6667, 0.5, 0.0699], ["C", 0.8333, 0.8333, 0.0699], ["C", 0.6667, 1.0, 0.0699], ["C", 0.8333, 0.3333, 0.0699], ["C", 0.0, 0.6667, 0.0699], ["C", 0.0, 0.1667, 0.0699], ["Si", 0.1667, 0.5, 0.112], ["Si", 0.3333, 0.8333, 0.112], ["Si", 0.1667, 1.0, 0.112], ["Si", 0.3333, 0.3333, 0.112], ["Si", 0.5, 0.6667, 0.112], ["Si", 0.5, 0.1667, 0.112], ["Si", 0.6667, 0.5, 0.112], ["Si", 0.8333, 0.8333, 0.112], ["Si", 0.6667, 1.0, 0.112], ["Si", 0.8333, 0.3333, 0.112], ["Si", 0.0, 0.6667, 0.112], ["Si", 0.0, 0.1667, 0.112], ["C", 0.1667, 0.6667, 0.126], ["C", 0.3333, 0.0, 0.126], ["C", 0.1667, 0.1667, 0.126], ["C", 0.3333, 0.5, 0.126], ["C", 0.5, 0.8333, 0.126], ["C", 0.5, 0.3333, 0.126], ["C", 0.6667, 0.6667, 0.126], ["C", 0.8333, 0.0, 0.126], ["C", 0.6667, 0.1667, 0.126], ["C", 0.8333, 0.5, 0.126], ["C", 0.0, 0.8333, 0.126], ["C", 0.0, 0.3333, 0.126], ["Si", 0.1667, 0.6667, 0.168], ["Si", 0.3333, 0.0, 0.168], ["Si", 0.1667, 0.1667, 0.168], ["Si", 0.3333, 0.5, 0.168], ["Si", 0.5, 0.8333, 0.168], ["Si", 0.5, 0.3333, 0.168], ["Si", 0.6667, 0.6667, 0.168], ["Si", 0.8333, 0.0, 0.168], ["Si", 0.6667, 0.1667, 0.168], ["Si", 0.8333, 0.5, 0.168], ["Si", 0.0, 0.8333, 0.168], ["Si", 0.0, 0.3333, 0.168], ["C", 1.0, 0.5, 0.1819], ["C", 0.1667, 0.8333, 0.1819], ["C", 0.0, 0.0, 0.1819], ["C", 0.1667, 0.3333, 0.1819], ["C", 0.3333, 0.6667, 0.1819], ["C", 0.3333, 0.1667, 0.1819], ["C", 0.5, 0.5, 0.1819], ["C", 0.6667, 0.8333, 0.1819], ["C", 0.5, 1.0, 0.1819], ["C", 0.6667, 0.3333, 0.1819], ["C", 0.8333, 0.6667, 0.1819], ["C", 0.8333, 0.1667, 0.1819], ["Si", 1.0, 0.5, 0.224], ["Si", 0.1667, 0.8333, 0.224], ["Si", 0.0, 0.0, 0.224], ["Si", 0.1667, 0.3333, 0.224], ["Si", 0.3333, 0.6667, 0.224], ["Si", 0.3333, 0.1667, 0.224], ["Si", 0.5, 0.5, 0.224], ["Si", 0.6667, 0.8333, 0.224], ["Si", 0.5, 1.0, 0.224], ["Si", 0.6667, 0.3333, 0.224], ["Si", 0.8333, 0.6667, 0.224], ["Si", 0.8333, 0.1667, 0.224], ["C", 0.1667, 0.6667, 0.238], ["C", 0.3333, 0.0, 0.238], ["C", 0.1667, 0.1667, 0.238], ["C", 0.3333, 0.5, 0.238], ["C", 0.5, 0.8333, 0.238], ["C", 0.5, 0.3333, 0.238], ["C", 0.6667, 0.6667, 0.238], ["C", 0.8333, 0.0, 0.238], ["C", 0.6667, 0.1667, 0.238], ["C", 0.8333, 0.5, 0.238], ["C", 0.0, 0.8333, 0.238], ["C", 0.0, 0.3333, 0.238], ["H", 0.1667, 0.6667, 0.2618], ["H", 0.3333, 0.0, 0.2618], ["H", 0.1667, 0.1667, 0.2618], ["H", 0.3333, 0.5, 0.2618], ["H", 0.5, 0.8333, 0.2618], ["H", 0.5, 0.3333, 0.2618], ["H", 0.6667, 0.6667, 0.2618], ["H", 0.8333, 0.0, 0.2618], ["H", 0.6667, 0.1667, 0.2618], ["H", 0.8333, 0.5, 0.2618], ["H", 0.0, 0.8333, 0.2618], ["H", 0.0, 0.3333, 0.2618], ["O", 0.9341, 0.9729, 0.7612], ["N", 0.43, 0.556, 0.8924], ["Ta", 0.919, 0.5362, 0.7727], ["Ti", 0.3321, 0.011, 0.667], ["O", 0.5088, 0.0209, 0.7534], ["Ti", 0.977, 0.8652, 0.8838], ["O", 0.1653, 0.3468, 0.9645], ["O", 0.7069, 0.0334, 0.916], ["O", 0.1014, 0.6604, 0.796], ["O", 0.7179, 0.7167, 0.7953], ["O", 0.0383, 0.4611, 0.7551], ["Ti", 0.0319, 0.8192, 0.7218], ["O", 0.9114, 0.6749, 0.7494], ["O", 0.8085, 0.1572, 0.6455], ["O", 0.1544, 0.4914, 0.6993], ["O", 0.8637, 0.1768, 0.9618], ["O", 0.164, 0.3073, 0.6463], ["N", 0.3084, 0.1472, 0.6472], ["O", 0.653, 0.3375, 0.963], ["Ti", 0.6442, 0.5227, 0.8083], ["O", 0.1576, 0.9843, 0.8665], ["N", 0.4082, 0.7665, 0.9153], ["O", 0.4482, 0.2415, 0.8527], ["O", 0.568, 0.5361, 0.8483], ["O", 0.0076, 0.8627, 0.8095], ["Ta", 0.1769, 0.6473, 0.6751], ["O", 0.1107, 0.447, 0.91], ["Ti", 0.507, 0.7977, 0.7144], ["Ti", 0.2794, 0.6, 0.8932], ["Ti", 0.0257, 0.3611, 0.9445], ["O", 0.409, 0.678, 0.7446], ["O", 0.2203, 0.3319, 0.7505], ["N", 0.8353, 0.6709, 0.6478], ["Ta", 0.5887, 0.2049, 0.7751], ["O", 0.9609, 0.985, 0.9637], ["O", 0.423, 0.2036, 0.7489], ["O", 0.8144, 0.7805, 0.8599], ["Ti", 0.5124, 0.4945, 0.684], ["Ti", 0.8661, 0.9146, 0.7974], ["O", 0.4798, 0.3333, 0.9083], ["O", 0.3379, 0.3338, 0.695], ["O", 0.1492, 0.8191, 0.9638], ["Ti", 0.5476, 0.7169, 0.7732], ["O", 0.8891, 0.1836, 0.7435], ["Ta", 0.6818, 0.1583, 0.6761], ["Ta", 0.6203, 0.7197, 0.8719], ["O", 0.9437, 0.0806, 0.8239], ["N", 0.4207, 0.7303, 0.8029], ["Ti", 0.4931, 0.3331, 0.9473], ["O", 0.523, 0.3187, 0.7969], ["Ti", 0.421, 0.3831, 0.8734], ["Ti", 0.9974, 0.6759, 0.9442], ["O", 0.0341, 0.1668, 0.7028], ["O", 0.3123, 0.6546, 0.6462], ["Ti", 0.8132, 0.9624, 0.9363], ["Ti", 0.1872, 0.1969, 0.6742], ["Ta", 0.1909, 0.9516, 0.7939], ["O", 0.6245, 0.1265, 0.8092], ["Ti", 0.8329, 0.5034, 0.6728], ["N", 0.1675, 0.4103, 0.8113], ["Ta", 0.2256, 0.6091, 0.8156], ["O", 0.5851, 0.8577, 0.8545], ["O", 0.8974, 0.8693, 0.7051], ["N", 0.2314, 0.1578, 0.799], ["O", 0.1975, 0.8333, 0.6461], ["O", 0.6803, 0.5054, 0.6948], ["O", 0.4952, 0.5138, 0.7761], ["N", 0.6525, 0.8308, 0.9622], ["N", 0.9986, 0.5055, 0.9615], ["O", 0.4962, 0.1232, 0.6945], ["O", 0.6841, 0.9234, 0.7952], ["Ta", 0.351, 0.0455, 0.858], ["O", 0.3378, 0.1799, 0.9637], ["O", 0.6892, 0.3383, 0.6464], ["O", 0.6829, 0.766, 0.9116], ["O", 0.5269, 0.6687, 0.6924], ["O", 0.5082, 0.0239, 0.6454], ["O", 0.7553, 0.3462, 0.7578], ["O", 0.492, 0.0016, 0.962], ["O", 0.0195, 0.6751, 0.6965], ["O", 0.9473, 0.9823, 0.906], ["O", 0.6925, 0.0123, 0.699], ["O", 0.4433, 0.0206, 0.8907], ["O", 0.9912, 0.727, 0.9059], ["Ti", 0.3614, 0.9863, 0.7269], ["Ti", 0.5018, 0.6812, 0.9397], ["N", 0.0055, 0.5289, 0.649], ["O", 0.6922, 0.8368, 0.6454], ["O", 0.2043, 0.995, 0.6982], ["O", 0.8449, 0.6646, 0.964], ["Ti", 0.8398, 0.8298, 0.6645], ["Ta", 0.1348, 0.2304, 0.8252], ["Ta", 0.0763, 0.3424, 0.7299], ["O", 0.8127, 0.3328, 0.6941], ["O", 0.5035, 0.4943, 0.6446], ["O", 0.5, 0.5022, 0.9631], ["N", 0.3395, 0.9483, 0.8207], ["N", 0.1875, 0.9043, 0.7525], ["Ti", 0.3652, 0.3095, 0.7701], ["O", 0.9957, 0.9917, 0.6461], ["O", 0.2341, 0.6448, 0.8569], ["O", 0.2295, 0.2878, 0.8631], ["Ti", 0.5482, 0.9243, 0.8177], ["Ti", 0.5177, 0.9658, 0.9226], ["Ti", 0.8491, 0.0152, 0.7272], ["N", 0.3394, 0.8295, 0.7016], ["N", 0.8055, 0.5138, 0.8072], ["O", 0.3562, 0.6515, 0.966], ["O", 0.6687, 0.8495, 0.7412]]}, "definitions": "The barrier for holes is the channel's valence edge less the insulator's, and that for electrons is the insulator's conduction edge less the channel's. By our own rule, the glass's valence edge passes over one filled level for every 20 anions, which in oxides usually puts it 0.2 to 0.7 eV under the highest, and with nitrogen can put it further. Its conduction edge passes over up to as many empty levels that are spread over fewer than ten atoms.", "run_times": ["r²SCAN and HSE06 on the channel's crystal (8 atoms): 8 s on 16 vCPUs (Intel Xeon).", "melt, quench and vibrations of the glass with PET-MAD, 6 runs (109 atoms): 1,966 to 2,389 s each on 4 vCPUs (AMD EPYC).", "r²SCAN relaxation of the glass in the DFT code, 6 runs (109 atoms): 270 to 823 s each on 16 vCPUs (AMD EPYC).", "levels of the glass in the DFT code, once with HSE06 and twice with dielectric-dependent PBE0, 6 runs (109 atoms): 324 to 640 s each on 16 vCPUs (AMD EPYC, Intel Xeon).", "melt and quench of the insulator on the channel with PET-MAD, 10 runs (277 atoms): 812 to 1,460 s each on 16 vCPUs (AMD EPYC, Intel Xeon).", "r²SCAN relaxation of the stack in the DFT code, 10 runs (373 atoms): 227 to 1,441 s each on 16 vCPUs (AMD EPYC, Intel Xeon)."]}